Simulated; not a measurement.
{"formula": "Bi4GeTe7", "space_group": "P-3m1", "property": "relaxed structure and ground state", "method": {"name": "LAK", "program": "VASP 6.6.1", "in_general": "The crystal is relaxed with density functional theory in VASP, a plane-wave PAW code, using LAK, a meta-GGA functional, with spin. DFT starts from a learned potential's guess (PET-MAD or PET-OMat) where that lies near the starting structure, and from the starting structure too where the guess goes far. A few collinear magnetic orders are tried wherever a moment survives, and the relaxation keeps the starting symmetry unless such an order lowers it. All this is at 0 K, for perfectly ordered crystals, without zero-point energy, spin–orbit coupling, a Hubbard U or long-range dispersion forces. VASP gives the energies, forces and stresses, and our own optimiser moves the atoms and the cell, with the stress corrected for the finite cutoff.", "caveats": ["Spin–orbit coupling, which is left out, may narrow or close this gap. In our tests on 266 insulators with bismuth, pooled over methods from PBE and r²SCAN to hybrids and G₀W₀, it took 0.45 eV off the gap in the median, and up to 1.7.", "The real crystal has Ge and Bi partly mixed. This is an ordered model of it."]}, "values": {"volume_Å3_per_atom": 37.31, "density_g_per_cm3": 6.68, "formation_energy_eV_per_atom": -0.125, "band_gap_eV": 1.01, "least_direct_gap_eV": 1.01, "magnetic_order": "none"}, "structure": {"cell": {"a": 4.503, "c": 25.496}, "sites": [["Bi", "2d", "1/3", "2/3", 0.1511], ["Bi", "2d", "1/3", "2/3", 0.4166], ["Ge", "1a", 0, 0, 0], ["Te", "1b", 0, 0, 0.5], ["Te", "2c", 0, 0, 0.2186], ["Te", "2d", "1/3", "2/3", 0.6509], ["Te", "2d", "1/3", "2/3", 0.9336]], "relaxed_in": "LAK", "starting_structure": "a calculated one from the Materials Project", "before_relaxation": {"space_group": "P-3m1", "cell": {"a": 4.383, "c": 24.914}, "sites": [["Bi", "2d", "1/3", "2/3", 0.1505], ["Bi", "2d", "1/3", "2/3", 0.4173], ["Ge", "1a", 0, 0, 0], ["Te", "1b", 0, 0, 0.5], ["Te", "2c", 0, 0, 0.2199], ["Te", "2d", "1/3", "2/3", 0.652], ["Te", "2d", "1/3", "2/3", 0.9335]]}}, "notes_on_the_results": {"notes": ["Relaxed Bi₄GeTe₇: space group P-3m1, 12 atoms in the primitive cell, 37.31 Å³ per atom, 6.68 g/cm³", "Neighbours: Bi1 and Bi2 have 6 Te at 3.12 to 3.38 Å [BiTe₆ octahedron, angles 84 to 92°]. Ge has 6 Te at 3.10 Å [GeTe₆ octahedron, angles 87 to 93°]. Te1 has 6 Bi at 3.36 Å. Te2 and Te3 have 3 Bi at 3.12 Å. Te4 has 3 Ge at 3.10 Å and 3 Bi at 3.38 Å.", "The strongest bonds, judged by their lengths, form layers, and the shortest contact between those is Te–Te at 4.22 Å.", "Formation energy: −0.125 eV per atom, from rhombohedral Bi (space group R-3m), Ge (space group Fd-3m) and trigonal Te (space group P3_121).", "Magnetism: no moments survive from a start with parallel spins.", "Band gap (LAK): 1.01 eV, direct, at A. Spin–orbit coupling, which is left out, may narrow or close this gap. In our tests on 266 insulators with bismuth, pooled over methods from PBE and r²SCAN to hybrids and G₀W₀, it took 0.45 eV off the gap in the median, and up to 1.7."]}, "run_times": {"this_calculation": ["VASP, LAK single point (12 atoms, 25 k-points, spin-polarised, light settings): 3.6 min on 4 vCPUs (Intel Xeon).", "The learned potential PET-OMat, finite-difference Hessian to precondition DFT's relaxation, 2 runs (12 atoms): 8 to 11 s each on 4 vCPUs (AMD EPYC).", "VASP, LAK relaxation, 2 runs (12 atoms): 7.3 min (98 k-points, 3 steps) and 7.8 min (25 k-points, 6 steps) on 16 vCPUs (AMD EPYC).", "VASP, LAK single point with band energies (12 atoms, 25 k-points, bands at 40 k-points): 3.8 min on 16 vCPUs (AMD EPYC).", "Together these used 5.3 vCPU-hours."]}}